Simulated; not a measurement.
{"formula": "Li3HoEr2Se6", "space_group": "C2/m", "property": "orbital make-up of the electronic states", "method": {"name": "r²SCAN, with Löwdin's projections of the states", "program": "our DFT code", "known_error": "In our tests on 61 crystals, our DFT code and VASP agreed within 0.05 eV on a centre and 1 point on a share nine times in ten, but another choice of orbitals often changes a share by 10 to 60% of itself, and typically moves a centre by 0.1 eV, or by 0.3 for an early metal's d and 0.7 for a metal's p."}, "notes": ["Our DFT code projects the states on free atoms' orbitals, made orthogonal by Löwdin's method, and our own script averages over energy, so counts and shares are approximate.", "A shell's centre is the mean energy of the middle 80% of its filled states, over all its element's atoms, and its marks are the means around their 10% and 90% points. Its count includes its share of the bonds, so a formally empty shell has one too.", "Energies are from the valence-band top, and states are counted down to −17 eV. A shell may have gaps between its marks, so its centre is a mean and needn't be a level. Weight in a distant band can pull a mark far out, and the centre too.", "The shares of the highest filled and the lowest empty state are means over any states that are degenerate with them. Those within 0.3 eV can differ, since a flatter band nearby can outweigh that state.", "The rest of the states lies in shells that aren't named, such as most elements' outer s, or in no orbital, as between the atoms. Most metals' empty p shells aren't projected on, so their neighbours' counts and shares take in part of that weight.", "The d shells of Ho and Er are wide enough to take in part of the neighbours' states, so their weight in the filled states can be too high.", "These states are calculated without spin–orbit coupling, which would split Se 4p.", "The remaining notes are on the crystal's structure and ground state.", "Ho and Er are calculated as trivalent, with their 4f electrons held in the core, so those moments and levels are left out. Their PAW files are pslibrary's, regenerated with an added f projector that was set by agreement with VASP.", "The gap in r²SCAN is usually too narrow, but the 4f levels that are left out, above all Pr's and Tb's, can really lie inside a wide gap, and make the real one narrower still."], "structure": {"cell": {"a": 6.97, "b": 12.071, "c": 6.881, "beta": 109.73}, "sites": [["Li", "2a", 0, 0, 0], ["Li", "4g", 0, 0.3336, 0], ["Ho", "2d", 0, 0.5, 0.5], ["Er", "4h", 0, 0.1667, 0.5], ["Se", "4i", 0.2488, 0, 0.7498], ["Se", "8j", 0.2495, 0.1672, 0.2503]], "relaxed_in": "r²SCAN", "starting_structure": "a calculated one from the Alexandria database"}, "values": {"filled_shells": {"Ho 5d": {"electrons_per_atom": 1.8, "centre_eV": null, "lower_mark_eV": null, "upper_mark_eV": -1.2}, "Er 5d": {"electrons_per_atom": 1.8, "centre_eV": null, "lower_mark_eV": null, "upper_mark_eV": -1.2}, "Se 4p": {"electrons_per_atom": 4.9, "centre_eV": -1.92, "lower_mark_eV": -3.3, "upper_mark_eV": -0.7}}, "shares_within_0.3_eV_of_the_valence_band_top_percent": {"Se 4p": 96, "Er 5d": 1, "Ho 5d": 1, "the rest": 2}, "shares_within_0.3_eV_of_the_conduction_band_bottom_percent": {"Er 5d": 53, "Ho 5d": 28, "Se 4p": 9, "the rest": 9}, "shares_of_the_highest_filled_state_percent": {"Se 4p": 98, "the rest": 2}, "shares_of_the_lowest_empty_state_percent": {"Er 5d": 55, "Ho 5d": 29, "Se 4p": 8, "the rest": 9}}, "ground_state": {"method": "r²SCAN", "program": "our DFT code", "energy_above_hull_meV_per_atom": 0, "magnetic_order_without_4f_moments": "none"}, "notes_on_the_results": {"notes": ["Part of Ho 5d lies far down, among the s bands, which pull its lower mark down to −11.3 eV, and can pull its centre too, which comes out at −3.10 eV, so neither is given as a value.", "Part of Er 5d lies far down, among the s bands, which pull its lower mark down to −11.5 eV, and can pull its centre too, which comes out at −3.13 eV, so neither is given as a value."]}, "run_times": {"this_property": ["Our DFT code, r²SCAN single point with density of states (12 atoms, 100 k-points, 900-point k-mesh for the density of states): 21 s on 16 vCPUs (AMD EPYC)."]}}